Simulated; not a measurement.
{"formula": "BaTa2V2O11", "space_group": "R-3m", "property": "effective masses", "method": {"name": "r²SCAN without spin–orbit coupling or phonons, as the bare bands' conductivity masses, averaged over each edge's carriers at 300 K", "program": "The DFT code and BoltzTraP2 26.3.1", "known_error": "In our tests against HSE06 with spin–orbit coupling, r²SCAN's mean masses were 8% off for the electrons of 12 semiconductors and 13% off for the holes of nine, which were mostly too light."}, "notes": ["A carrier's mass is the harmonic mean over directions.", "The distance to the next band is the least at one k-point, among the states within 0.1 eV of the edge.", "Spin–orbit coupling on its heavy atoms can change the masses markedly.", "Values are capped at 50 mₑ. A heavier mass is only rough, and the interpolation's noise can make it far too light.", "Coordinates of k are in the reciprocal axes of the conventional cell.", "The remaining notes are on the crystal's structure and ground state.", "In our tests on thirteen oxides of pentavalent V, the gap in r²SCAN was from 13% narrower than the measured one to 30% wider, and more often wider.", "With spin–orbit coupling a gap in r²SCAN is usually too narrow, so it needn't be nearer the real one than the gap without."], "structure": {"cell": {"a": 5.552, "c": 28.278}, "sites": [["Ba", "3a", 0, 0, 0], ["Ta", "6c", 0, 0, 0.1307], ["V", "6c", 0, 0, 0.3984], ["O", "6c", 0, 0, 0.3404], ["O", "9d", 0.5, 0, 0.5], ["O", "18h", 0.1614, 0.8386, 0.0832]], "relaxed_in": "r²SCAN", "starting_structure": "a calculated one, made by putting other elements into a structure from the Materials Project or the Crystallography Open Database and relaxing it with the learned potential PET-OMat"}, "values": {"electron_mass_mₑ": 1.2, "electron_masses_by_direction_mₑ": {"in the ab plane": 0.93, "along c": 2.5}, "electron_density_of_states_mass_mₑ": 1.8, "effective_density_of_conduction_states_at_300_K_per_cm3": 6.2e+19, "conduction_bottom_at": "Γ", "distance_to_the_next_conduction_band_eV": 0.0, "hole_mass_mₑ": 2.4, "hole_masses_by_direction_mₑ": {"in the ab plane": 1.6, "along c": "over 50"}, "hole_density_of_states_mass_mₑ": 3.6, "effective_density_of_valence_states_at_300_K_per_cm3": 1.7e+20, "valence_top_at": "zone-boundary point k = (0, 0, 1.5)", "distance_to_the_next_valence_band_eV": 0.08}, "ground_state": {"method": "r²SCAN", "program": "dft", "energy_above_hull_meV_per_atom": 0, "magnetic_order": "none"}, "notes_on_the_results": {"notes": ["Two bands meet at the conduction bottom.", "The valence band comes within 0.02 eV of its top at Γ too.", "Holes, whose edge lies at the zone-boundary point k = (0, 0, 1.5): 1.63 mₑ in the ab plane and 100 along c, with a harmonic mean of 2.43. Their band comes within 0.02 eV of that edge at Γ, where the gap counts as direct. Their density-of-states mass, with all bands and valleys, is 3.60 mₑ. At the edge's own wavevector, the next band lies 0.24 eV lower. Among the states within 0.1 eV of the edge, that vertical distance falls to about 0.08 eV."]}, "run_times": {"this_property": ["r²SCAN single point with band energies (16 atoms, 32 k-points, bands at 35 k-points): 9 s on 4 vCPUs (AMD EPYC).", "r²SCAN single point with band energies, 4 runs (16 atoms, 32 k-points): from 12 s (bands at 183 k-points) to 25 s (bands at 320 k-points) on 16 vCPUs (AMD EPYC), summing to 64 s.", "BoltzTraP2, band interpolation and Boltzmann transport (16 atoms, 6 bands, 319 irreducible k-points): 5 s on 4 vCPUs (AMD EPYC).", "Together these used 18 vCPU-minutes."]}}